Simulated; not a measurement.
{"formula": "Sr2Au3InGa4", "space_group": "P-4m2", "property": "Bader charges", "method": {"name": "r²SCAN, with Bader's analysis of the density", "program": "our DFT code", "known_error": "In our tests on over 100 crystals, our DFT code's and VASP's mean charges of an element differed by 0.01 e in the median, and by about 0.3 e at most, in perchlorates, where our DFT code's match a calculation with all the electrons."}, "notes": ["Sites are numbered by element in the order of the structure's list, and are given only where an element's atoms differ by 0.05 e or more.", "A Bader charge is not an oxidation state: in a salt it's usually smaller, and in an alloy it also counts how the atoms share the space.", "Our own script averages the atoms' charges, and gives any maximum of the density on a bond between two like atoms of a non-metal or metalloid to those atoms.", "Electrons between the atoms, as in an electride, count as an atom's unless the density has a maximum there.", "The values leave out spin–orbit coupling."], "structure": {"cell": {"a": 4.452, "c": 11.048}, "sites": [["Sr", "2g", 0, 0.5, 0.2564], ["Au", "1a", 0, 0, 0], ["Au", "2g", 0, 0.5, 0.6246], ["In", "1b", 0.5, 0.5, 0], ["Ga", "1c", 0.5, 0.5, 0.5], ["Ga", "1d", 0, 0, 0.5], ["Ga", "2g", 0, 0.5, 0.8559]], "relaxed_in": "r²SCAN", "starting_structure": "a calculated one from the Alexandria database"}, "values": {"mean_charges_e": {"Sr": 1.42, "Au": -1.18, "In": 0.07, "Ga": 0.16}, "charges_of_unlike_sites_e": {"Au1": -1.01, "Au2": -1.27, "Ga1": 0.35, "Ga2": 0.35, "Ga3": -0.04}, "mean_basin_volumes_Å3": {"Sr": 19.2, "Au": 28.0, "In": 23.2, "Ga": 18.3}}, "ground_state": {"method": "r²SCAN", "program": "our DFT code", "energy_above_hull_meV_per_atom": 9, "magnetic_order": "none"}, "run_times": {"this_property": ["Our DFT code, r²SCAN single point with Bader charges (10 atoms, 384 k-points): 42 s on 4 vCPUs (AMD EPYC)."]}}